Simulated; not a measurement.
{"formula": "BaMnRuO6", "space_group": "P312", "property": "electronic permittivity and Born charges", "method": {"name": "HSE06 perturbation theory, with the ions held, on the structure from r²SCAN+U (U = 1.7 eV on Mn), in its magnetic order and averaged over that order's domains", "program": "dft", "known_error": "In our tests of HSE06 on 15 magnetic insulators, beside four in which it gave no value or didn't finish, the electronic permittivity was typically 6% from the measured one, and no crystal's mean error was much over 10%, except in two compounds of Eu, whose values were 20 and 51% too high, but no tested crystal had a moment on a 4d or 5d metal."}, "notes": ["The indices and the reflectance, at normal incidence, hold well below the gap and above the vibrations, and the polarisability is by Clausius and Mossotti's relation. A single permittivity is a mean over directions, and the single index and the reflectance follow from the mean electronic permittivity. The principal indices are listed lowest first, and the birefringence is their spread.", "Tensors have x along a and y in the plane of a and b, and a Born tensor is that of the atom at its site's listed position, with a row for each direction of the field.", "The structure's stability wasn't tested in HSE06.", "The remaining notes are on the crystal's structure and ground state.", "r²SCAN+U can choose the wrong magnetic order, or give one to a crystal that really has none."], "caution": "Some of these results are doubtful; see the notes after them.", "structure": {"cell": {"a": 5.099, "c": 5.702}, "sites": [["Ba", "1a", 0, 0, 0], ["Mn", "1d", "1/3", "2/3", 0.5], ["Ru", "1f", "2/3", "1/3", 0.5], ["O", "6l", 0.0029, 0.3945, 0.6874]], "relaxed_in": "r²SCAN+U (U = 1.7 eV on Mn)", "starting_structure": "a calculated one from the Alexandria database"}, "values": {"electronic_permittivity": 5.96, "refractive_index": 2.44, "principal_refractive_indices": [1.921, 2.663, 2.663], "birefringence": 0.742, "reflectance_below_the_gap": 0.175, "electronic_polarisability_Å3_per_formula_unit": 19.1, "electronic_permittivity_tensor": [[7.09, 0, 0], [0, 7.09, 0], [0, 0, 3.69]], "born_charges_e": [{"site": "Ba", "mean": 3.06, "tensor": [[2.57, 0, 0], [0, 2.57, 0], [0, 0, 4.06]]}, {"site": "Mn", "mean": 4.53, "tensor": [[6.21, 0, 0], [0, 6.21, 0], [0, 0, 1.18]]}, {"site": "Ru", "mean": 6.23, "tensor": [[7.71, 0, 0], [0, 7.71, 0], [0, 0, 3.26]]}, {"site": "O", "mean": -2.3, "tensor": [[-3.45, -0.93, -0.71], [-1.28, -2.04, 0.35], [-0.53, 0.36, -1.42]]}]}, "ground_state": {"method": "r²SCAN+U", "program": "dft", "energy_above_hull_meV_per_atom": 14, "magnetic_order": "ferrimagnetic", "kind_of_order_is_decided_in_this_method": false}, "notes_on_the_results": {"notes": ["Where the gap without exact exchange is narrow or closed, as it is here, HSE06's electronic permittivity can be far off.", "The remaining notes are on the crystal's structure and ground state.", "The magnetic order is undecided, since the lowest states are too close to rank with confidence.", "A distortion to a lower symmetry strains the crystal by up to 1.8% and shifts atoms by up to 0.05 Å, which is averaged out in the structure that is given.", "The crystal has moments on Ru, which has no U, and in our tests on such compounds so narrow a gap in r²SCAN+U was typically a seventh of HSE06's.", "The ground state leaves out spin–orbit coupling, which is strong on Ru, and can change or remove the moments, and with them the order and any gap."]}, "run_times": {"this_property": ["HSE06 single point (9 atoms, 60 k-points, spin-polarised): 4.0 min on 16 vCPUs (Intel Xeon).", "HSE06 DFPT permittivity and Born charges with their ground state (9 atoms, 60 k-points, further k-points of its own for the field's response, spin-polarised): 4.6 min on 16 vCPUs (AMD EPYC).", "Together these used 2.3 vCPU-hours."]}}